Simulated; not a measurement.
{"formula": "Y3Ag2Al7", "space_group": "R-3m", "property": "surface energy and work function", "of": {"face": "(1 0 -1 1)", "termination": "half a plane of Y, with Al at 0.36 Å beneath it as cut"}, "method": {"name": "r²SCAN on a slab", "program": "dft", "known_error": "In our r²SCAN tests, work functions were 0.2 eV too low on average and up to 0.7 (37 faces of 16 crystals), and five elements' mean surface energies within 21% of measurement; compounds' are untested."}, "notes": ["The surface stress is rough: in our test on one face of a metal, it went from 0.8 to 1.9 N/m with the mesh and the thickness.", "The cut leaves half of one plane on each side, and a face that ends in a whole plane can have very different values.", "The cut breaks 28.4 Y–Al (3.17 to 3.53 Å), 8.1 Al–Al (2.71 Å), 6.1 Y–Ag (3.20 Å), 6.1 Y–Y (3.44 to 3.73 Å), 4.1 Ag–Al (2.73 Å) and 2.0 Ag–Ag (3.20 Å) bonds per nm², for the two new faces together.", "The slab is bare and stoichiometric. A learned potential (PET-OMat) chose its cut and starting positions, from which r²SCAN relaxed it. A reconstruction may have been missed, and no other thickness was tried."], "structure": {"cell": {"a": 5.536, "c": 26.249}, "sites": [["Y", "3a", 0, 0, 0], ["Y", "6c", 0, 0, 0.1423], ["Ag", "6c", 0, 0, 0.3356], ["Al", "3b", 0, 0, 0.5], ["Al", "18h", 0.1631, 0.8369, 0.2501]], "relaxed_in": "r²SCAN", "starting_structure": "a calculated one from the Materials Cloud three-dimensional crystals database, as copied in the data set Massive Atomic Diversity", "slab": {"atoms": 72, "thickness_A": 14.1, "surface_cell": {"a": 9.32, "b": 11.07, "gamma": 72.7}}}, "values": {"surface_energy_J_per_m2": 1.39, "work_function_eV": 3.32, "tensile_surface_stress_averaged_over_directions_N_per_m": 1.3, "outer_atoms_move_out_from_slab_middle_A": {"Y": -0.41}}, "ground_state": {"method": "r²SCAN", "program": "dft", "energy_above_hull_meV_per_atom": 0, "magnetic_order": "none"}, "notes_on_the_results": {"notes": ["Another cut of this face gives 1.34 J/m², as the mean of its two sides."]}, "run_times": {"this_property": ["The learned potential PET-OMat, first guess at the structure, which DFT may not use (12 atoms): 9 s on 4 vCPUs (AMD EPYC).", "The learned potential PET-OMat, screening and relaxations of candidate slabs, 3 runs (at most 112 atoms): from 41 s (1 face) to 3.5 min (12 faces) on 16 vCPUs, summing to 5.2 min.", "r²SCAN relaxation in a fixed cell, 4 runs (cell with vacuum): from 18 s (24 atoms, 49 k-points, 4 steps) to 93 s (72 atoms, 16 k-points, 5 steps) on 16 vCPUs (AMD EPYC), summing to 3.8 min.", "r²SCAN single point, 8 runs: from 16 s (12 atoms, 800 k-points) to 1.7 min (36 atoms, 60 k-points, cell with vacuum) on 16 vCPUs (AMD EPYC), summing to 6.3 min.", "Together these used 4.1 vCPU-hours.", "These runs were for 4 cuts of its faces together."]}}